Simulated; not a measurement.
{"formula": "WSe2", "space_group": "P6_3/mmc", "property": "point defect", "of": {"defect": "Ge on W's site"}, "method": {"name": "r²SCAN+rVV10 supercell at one k-point, searched from several starting structures in PBEsol, corrected for its size, and set against HSE06's band edges", "program": "VASP 6.6.1, with our DFT code for the band edges and the permittivity, and pydefect 0.10.1 for the correction", "known_error": "This sort of defect wasn't checked systematically, but donors' levels deeper than 0.1 eV were 0.4 eV from measured ones on average, and anion vacancies' 0.6 eV; formation energies were 0.5 eV off for Schottky and Frenkel pairs, nearly all in halides, and a like calculation of neutral oxygen vacancies was 0.8 eV off."}, "notes": ["Charges from +2 to −4 were calculated, in a supercell of 54 atoms whose images lie 9.9 Å apart. There, at one mean-value k-point, away from Γ, VASP relaxed 34 defect structures with PBEsol, and then, with r²SCAN+rVV10, the best at each charge that the defect held. A relaxation stops, often at its first step in the second functional, once it is predicted to gain under 4 meV more in the first or 8 meV in the second, and that gain is counted. One that runs out of steps may have up to 50 meV left. The size correction (after Kumagai and Oba) uses a static permittivity of 6.4 to 14.6 by axis.", "Each charge's spin was chosen at a k-point that splits degenerate levels, and in PBEsol unless another came close there, so a higher one may be the true one. An electron that might trap itself beside it wasn't sought. Only the nearest neighbours are listed, so longer bonds may be left out.", "The remaining notes are on the crystal's structure and ground state.", "The gap in r²SCAN+rVV10 is typically 20 to 30% too narrow, by our tests."], "caution": "Some of these results are doubtful; see the notes after them.", "values": {"stable_charges": null, "transition_levels": null, "formation_energy_with_fermi_level_at_valence_band_top_eV": null, "formation_energy_with_fermi_level_in_mid_gap_eV": null}, "structure": {"cell": {"a": 3.3, "c": 13.149}, "sites": [["W", "2c", "1/3", "2/3", 0.25], ["Se", "4f", "1/3", "2/3", 0.6233]], "relaxed_in": "r²SCAN+rVV10", "starting_structure": "a measured one from the Crystallography Open Database"}, "ground_state": {"method": "r²SCAN+rVV10", "program": "our DFT code", "energy_above_hull_meV_per_atom": 0, "magnetic_order": "none"}, "notes_on_the_results": {"notes": ["The band edges are HSE06's, by our DFT code, 1.5 eV apart. Aligned by the mean electrostatic potential, HSE06's valence-band top lies 0.18 eV below r²SCAN+rVV10's, and its conduction-band bottom 0.20 eV above r²SCAN+rVV10's, whose gap is 1.12 eV with the supercell's settings. These values leave out spin–orbit coupling, which narrows the ground state's gap by 0.08 eV. Unless it is said below, a deep level stays put while those edges move, so its depth changes by that edge's shift.", "The defect's levels aren't settled, since not every starting structure settled in the search for a distortion that traps a hole there.", "What follows is what came out all the same, and none of it is settled. As the Fermi level rises through the gap, the defect's charge goes from 0 to −1, then −2. (0/−1) lies 0.68 eV above the valence-band top and 0.82 eV below the conduction-band bottom. (−1/−2) lies 1.25 eV above the valence-band top and 0.25 eV below the conduction-band bottom.", "At a charge of 0, it has 5 Se at 2.45 to 2.61 Å and 2 W at 2.87 Å, where W had 6 Se at 2.53 Å (of which 1 Se is now 3.40 Å away), and lies 0.6 Å off the site. At a charge of −1, with one unpaired electron and 57% of the atoms' spin on two W, it has 5 Se at 2.46 to 2.59 Å and 2 W at 2.88 Å, where W had 6 Se at 2.53 Å (of which 1 Se is now 3.35 Å away), and lies 0.6 Å off the site. At a charge of −2, it has 6 Se at 2.53 to 2.58 Å, where W had 6 Se at 2.53 Å.", "Formation energy, not settled: 3.10 eV with the Fermi level in mid-gap (3.16 eV at the valence-band top and 2.10 eV at the conduction-band bottom), under the conditions of growth that favour the defect most, with chemical potentials, counted from the elements at 0 K, of −0.07 eV for Ge and −1.00 eV for W, in equilibrium with solid GeSe₂ from the Materials Project.", "At a charge of 0 the defect can capture an electron from the conduction-band bottom, which frees 0.82 eV. Its luminescence isn't settled, since its levels aren't, so these numbers are only for information. The atoms then move, by 1.6 amu^½ Å in mass-weighted distance, and give 0.07 eV to phonons, so the emission peaks at 0.75 eV. They relax too little within the cell for the phonons' energy to be told from noise, but by a classical estimate the band is 0.14 eV wide at half its height at 300 K. As it came, that energy is 19 meV, for a Huang–Rhys factor of 3.6, which is only for information. The two states' parabolas cross 2.1 eV up, which is the classical barrier to capture without light. Any error in HSE06's gap passes into these energies.", "The spin isn't settled, since with two unpaired electrons the charge of 0 lies only about 0.05 eV higher than with none. That near the conduction-band bottom, and at so high a charge, (−1/−2) may not lie in the gap at all, given the error of the correction for the cell's size. Not every starting structure settled in the search for a distortion that traps a hole at a charge of 0, so a lower state at a charge of +1 may have been missed.", "No functional gave this defect settled charges or levels, so there are none to compare.", "Across a series of dopants on W's site in this crystal, r²SCAN+rVV10, HSE06 and DD-RSH-CAM mostly agree on the trend of the levels that all three give as values. Among 15 dopants, 109 pairs of those levels have the same charges and lie at least 5% of the gap apart in some functional, and all three put 108 of these pairs in the same order. That leaves out any level that one of them doesn't settle, on which they may agree less. On whether a dopant can turn positive, negative, both or neither anywhere in the gap, they agree for 13 of the 15 whose stable charges all three give."]}, "run_times": {"this_property": ["Our DFT code, r²SCAN single point, 2 runs (6 atoms): 4 s (363 k-points) and 6 s (98 k-points) on 4 vCPUs.", "Our DFT code, r²SCAN single point with band energies, 3 runs (6 atoms): from 4 s (98 k-points, bands at 27 k-points) to 15 s (243 k-points, bands at 4 k-points) on 4 vCPUs, summing to 28 s.", "Our DFT code, HSE06 single point with band energies (6 atoms, 128 k-points, bands at 3 k-points): 21 s on 16 vCPUs (AMD EPYC).", "Our DFT code, r²SCAN DFPT Γ-point phonons, permittivity and Born charges with their ground state (6 atoms, 128 k-points, further k-points of its own for the field's response): 44 s on 4 vCPUs (AMD EPYC 9R45).", "pydefect, finite-size charge corrections, 48 runs: 1 to 4 s each on 4 vCPUs (AMD EPYC), summing to 2.2 min.", "Its runs, timed or not, include those on the perfect crystal, and any on an element, but not those behind its hull of competing phases."]}}